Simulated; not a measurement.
{"formula": "Cr5Ge3", "space_group": "I4/mcm", "property": "relaxed structure and ground state", "method": {"name": "BLYP", "program": "dft", "in_general": "The crystal is relaxed with density functional theory in a plane-wave PAW code, using BLYP, a GGA functional, with spin. DFT starts from a learned potential's guess (PET-MAD or PET-OMat) where that lies near the starting structure, and from the starting structure too where the guess goes far. A few collinear magnetic orders are tried wherever a moment survives, and the relaxation keeps the starting symmetry unless such an order lowers it. All this is at 0 K, for perfectly ordered crystals, without zero-point energy, spin–orbit coupling, a Hubbard U or long-range dispersion forces."}, "values": {"volume_Å3_per_atom": 13.85, "density_g_per_cm3": 7.16, "formation_energy_eV_per_atom": 0.176, "band_gap_eV": 0.0, "magnetic_order": "antiferromagnetic", "net_spin_moment_μB_per_formula_unit": 0.0, "largest_atomic_spin_moment_μB": 1.71}, "structure": {"cell": {"a": 9.541, "c": 4.87}, "sites": [["Cr", "4b", 0, 0.5, 0.25], ["Cr", "16k", 0.0791, 0.2349, 0], ["Ge", "4a", 0, 0, 0.25], ["Ge", "8h", 0.1643, 0.6643, 0]], "relaxed_in": "BLYP", "starting_structure": "a calculated one from the Materials Project", "before_relaxation": {"space_group": "I4/mcm", "cell": {"a": 9.321, "c": 4.717}, "sites": [["Cr", "4b", 0, 0.5, 0.25], ["Cr", "16k", 0.0782, 0.2351, 0], ["Ge", "4a", 0, 0, 0.25], ["Ge", "8h", 0.1666, 0.6666, 0]]}}, "notes_on_the_results": {"notes": ["Relaxed Cr₅Ge₃: space group I4/mcm, 16 atoms in the primitive cell, 13.85 Å³ per atom, 7.16 g/cm³", "Neighbours: Cr1 has 10 Cr (2 at 2.44 and 8 at 2.91 Å) and 4 Ge at 2.53 Å. Cr2 has 5 Cr (1 at 2.51, 2 at 2.87 and 2 at 2.91 Å) and 6 Ge at 2.51 to 2.74 Å. Ge1 has 2 Ge at 2.44 Å and 8 Cr at 2.66 Å. Ge2 has 10 Cr at 2.51 to 2.74 Å.", "Formation energy: 0.176 eV per atom, from antiferromagnetic bcc Cr (space group Im-3m) and Ge (space group Fd-3m).", "Magnetism: antiferromagnetic, with no net moment. Spins are opposed in all of the Cr2–Cr2 pairs at 2.51 Å and in all at 2.87 Å. The moments within atomic spheres, whose radii are about 0.4 of each atom's shortest bond and so grow with it, are Cr2 ±1.71 μB.", "This is the lowest state found from 90 collinear starts. On one structure close to the final one, rougher runs with fewer k-points give the states these energies in meV per magnetic atom, by the share of pairs that are opposed: this order (all of Cr2–Cr2 at 2.51 Å), −62; all of Cr1–Cr1 at 2.44 Å and none of Cr2–Cr2 at 2.51 Å (1.0 μB on Cr), −24; all of Cr1–Cr1 at 2.44 Å and all of Cr2–Cr2 at 2.51 Å (0.9 to 1.3 μB on Cr), −12.2; no moments, 0. With each relaxed and with the full k-points, this state lies 36 meV per magnetic atom below the state without moments. The atoms that count as magnetic here are 4/5 of the Cr.", "Band gap (BLYP): none, so it is a metal. The density of states at the Fermi level, averaged over about 0.1 eV, is 1.08 per eV per atom."]}, "run_times": {"this_calculation": ["BLYP single point, 34 runs: from 7 s (16 atoms, 192 k-points, light settings) to 1.9 min (16 atoms, 160 k-points, spin-polarised, light settings) on 4 vCPUs, summing to 25 min.", "BLYP single point, 4 runs (16 atoms, spin-polarised): from 14 s to 25 s (both of those: 160 k-points, light settings) on 16 vCPUs, summing to 77 s.", "BLYP relaxation, 8 runs (16 atoms, spin-polarised): from 15 s (180 k-points, 8 steps) to 45 s (160 k-points, 7 steps) on 16 vCPUs, summing to 3.2 min.", "BLYP single point, 40 runs (spin-polarised, light settings): from 22 s to 5.8 min (both of those: 16 atoms, 160 k-points) on 16 vCPUs, summing to 83 min.", "BLYP single point, 10 runs (16 atoms, 160 k-points, spin-polarised, light settings): 2.3 to 6.7 min each on 32 vCPUs, summing to 40 min.", "BLYP single point, 10 runs (16 atoms, 160 k-points, spin-polarised, light settings): 1.7 to 5.8 min each on 4 vCPUs, summing to 30 min.", "BLYP single point with band energies (16 atoms, 384 k-points, bands at 166 k-points, spin-polarised): 32 s on 16 vCPUs (Intel Xeon).", "Together these used 49 vCPU-hours."]}}